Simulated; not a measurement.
{"formula": "CuSbS3", "space_group": "R-3", "property": "Bader charges", "method": {"name": "r²SCAN+rVV10, with Bader's analysis of the density", "program": "our DFT code", "known_error": "In our tests on over 100 crystals, our DFT code's and VASP's mean charges of an element differed by 0.01 e in the median, and by about 0.3 e at most, in perchlorates, where our DFT code's match a calculation with all the electrons."}, "notes": ["A Bader charge is not an oxidation state: in a salt it's usually smaller, and in an alloy it also counts how the atoms share the space.", "Our own script averages the atoms' charges, and gives any maximum of the density on a bond between two like atoms of a non-metal or metalloid to those atoms.", "The values leave out spin–orbit coupling.", "The remaining notes are on the crystal's structure and ground state.", "r²SCAN+rVV10 puts Cu's and Ag's filled d levels too high, so such a compound's gap is typically 0.6 to 1.1 eV too narrow, and can close."], "values": {"mean_charges_e": {"Cu": 0.55, "Sb": 1.66, "S": -0.74}, "mean_basin_volumes_Å3": {"Cu": 14.1, "Sb": 15.3, "S": 24.7}}, "structure": {"cell": {"a": 6.282, "c": 18.16}, "sites": [["Cu", "6c", 0, 0, 0.0752], ["Sb", "6c", 0, 0, 0.3345], ["S", "18f", 0.0033, 0.3522, 0.9168]], "relaxed_in": "r²SCAN+rVV10", "starting_structure": "a calculated one from the Alexandria database"}, "ground_state": {"method": "r²SCAN+rVV10", "program": "our DFT code", "energy_above_hull_meV_per_atom": 38, "magnetic_order": "none"}, "run_times": {"this_property": ["Our DFT code, r²SCAN+rVV10 single point with Bader charges (10 atoms, 200 k-points): 26 s on 4 vCPUs (AMD EPYC)."]}}